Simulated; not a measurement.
{"formula": "Rb2HgAcF8", "space_group": "P-1", "property": "refractive index and optical absorption", "method": {"name": "r²SCAN by independent particles, moved to HSE06's gap, without excitons, local fields, phonons or spin–orbit coupling", "program": "dft", "known_error": "We have no test on magnets, and in our tests on 54 other crystals with direct gaps over 1.2 eV, it missed the refractive index measured below the gap by 3% on average."}, "notes": ["The onsets share the error of HSE06's gap. We have no test on such magnets, and in our tests on 44 magnetic insulators of 3d metals HSE06 missed the measured gap by 0.7 eV on average.", "Coordinates of k are in the reciprocal axes of the conventional cell.", "The remaining notes are on the crystal's structure and ground state.", "r²SCAN can choose the wrong magnetic order, or give one to a crystal that really has none."], "caution": "Some of these results are doubtful; see the notes after them.", "structure": {"cell": {"a": 4.224, "b": 6.479, "c": 8.208, "alpha": 86.42, "beta": 89.37, "gamma": 86.14}, "sites": [["Rb", "2i", 0.4994, 0.5001, 0.7612], ["Hg", "1a", 0, 0, 0], ["Ac", "1b", 0, 0, 0.5], ["F", "2i", 0.0333, 0.2287, 0.256], ["F", "2i", 0.0457, 0.1839, 0.7788], ["F", "2i", 0.4075, 0.8109, 0.9851], ["F", "2i", 0.4917, 0.2127, 0.5196]], "relaxed_in": "r²SCAN", "starting_structure": "a calculated one from the Alexandria database"}, "values": {"refractive_index_at_long_wavelengths": 1.61, "electronic_permittivity": 2.59, "refractive_index_at_589_nm": 1.68, "refractive_index_at_589_nm_by_polarisation": {"at 43° from b": 1.51, "at 29° from c": 1.75, "at 42° from a": 1.78}, "birefringence_at_long_wavelengths": 0.197, "birefringence_at_589_nm": 0.268, "abbe_number": null, "onset_of_direct_absorption_at_1_per_μm_eV": 2.44, "onset_above_band_gap_eV": 0.28, "onset_of_direct_absorption_at_10_per_μm_eV": 3.36, "direct_absorption_at_589_nm_per_μm": 0, "efficiency_of_an_ideal_solar_cell_0.5_μm_thick_by_direct_absorption_percent": 10.8}, "ground_state": {"method": "r²SCAN", "program": "dft", "energy_above_hull_meV_per_atom": 59, "magnetic_order": "ferromagnetic", "kind_of_order_is_decided_in_this_method": false}, "notes_on_the_results": {"notes": ["Every transition is moved up by 1.23 eV, which makes the least direct gap 2.44 eV, as in HSE06. The band gap in HSE06 is 2.17 eV, and without a phonon or the flip of a spin nothing is absorbed between the two.", "The transition across r²SCAN's least direct gap, at the zone-boundary point k = (0.5, 0, 0.5), is forbidden or nearly so: its Kane energy 2|p|²/m is under 0.01 eV. No transition at that point up to 3.0 eV higher has a mean Kane energy of 1 eV.", "Some polarisation reaches 1 per μm at 2.44 eV, and at 2.60 eV all of them do, a spread of 0.16 eV. The first polarisation lies at 37° from c and the last at 35° from b, 84° apart.", "Up to 9 eV, the mean ε₂, smoothed by 0.1 eV, has peaks of 0.91 at 3.4 eV, 0.92 at 4.1 eV, 2.0 at 4.7 eV and 0.47 at 8.1 eV.", "The mean index rises by 0.0453 from 656 to 486 nm, for an Abbe number of 15.1, which doesn't count, since the crystal absorbs at or near those wavelengths.", "Sunlight (AM1.5G) offers 11.2 mA/cm² above the band gap of 2.17 eV, of which a film 500 nm thick on a mirror, with no reflection at its front, absorbs 6.4 by direct transitions. With only the radiative loss of a perfect absorber with that gap, a film's efficiency would be 10.8%. That is as uncertain as the absorption near the edge.", "The shift exceeds the gap that it corrects, so the strength of the absorption near the edge is uncertain. Where that absorption is strong, the index is uncertain too, even at long wavelengths. In a magnet one shift for all transitions is crude, and those within an ion's own shell, which colour many such crystals, are missing. If p, d or f levels of Hg form a band edge, spin–orbit coupling mixes them, which can brighten a weak or forbidden transition, though not one that parity forbids, and can shrink the spread between polarisations.", "The remaining notes are on the crystal's structure and ground state.", "The magnetic order is undecided, since the lowest states are too close to rank with confidence.", "At its size, the gap in r²SCAN is typically 20 to 40% too narrow, by our tests, and can be under half the real one."]}, "run_times": {"this_property": ["HSE06 single point with band energies (12 atoms, 36 k-points, bands at 5 k-points, spin-polarised): 66 s on 16 vCPUs (Intel Xeon).", "r²SCAN single point with independent-particle optics, 2 runs (12 atoms, 180 k-points, spin-polarised): 22 s (1 k-point for the optics, 29 empty bands) and 12 min (57 empty bands, k·p interpolation between the k-points) on 16 vCPUs.", "Together these used 3.6 vCPU-hours."]}}